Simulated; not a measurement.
{"formula": "NbFeSb", "space_group": "F-43m", "property": "a first look at the mean thermal expansion and, from orthorhombic up, each axis's", "method": {"name": "quasi-harmonic phonons in a learned potential, starting from the crystal as relaxed in r²SCAN", "program": "the learned potential PET-OMat", "settings": {"potential": "PET-OMat"}, "run_in": "PET-OMat", "by_quantity": ["bulk modulus: PET-OMat, Reuss's bound at 300 K, on a structure that the potential relaxed and DFT didn't", "Grüneisen parameter, linear thermal expansion: PET-OMat, quasi-harmonic to first order, on a structure that the potential relaxed and DFT didn't, at 300 K", "heat capacity: PET-OMat, quasi-harmonic to first order, at constant pressure, on a structure that the potential relaxed and DFT didn't, at 300 K", "mean linear thermal expansion: PET-OMat, quasi-harmonic to first order, on a structure that the potential relaxed and DFT didn't"], "in_general": "The potential, not DFT, relaxes the crystal, whose phonons are calculated with it pulled and pushed. Grüneisen's relation gives the expansion, at the volume of 0 K. A potential's phonons can change erratically with strain. Which axis expands most is often wrong. The potential gives the forces and stresses. Our own scripts relax the crystal and take its compliance and force constants by finite differences, phonopy interpolates those, and the scripts sum over the modes.", "caveats": ["This first-order formula was chosen here over the full quasi-harmonic one because it matched measured expansions better, and this crystal may have been among those compared."]}, "notes": ["Thermal expansion, quasi-harmonic to first order, in the learned potential PET-OMat, which learned PBE. The potential itself relaxed the crystal, to 17.65 Å³ per atom, and every value here is for that structure, which DFT didn't relax. The phonons are on a dense mesh, with the crystal pulled and pushed a little. It leaves out electrons, spins, defects, melting and other changes of phase, and any anharmonicity beyond the modes' shift with strain."], "structure": {"cell": {"a": 5.925}, "sites": [["Nb", "4a", 0, 0, 0], ["Fe", "4c", 0.25, 0.25, 0.25], ["Sb", "4b", 0.5, 0.5, 0.5]], "relaxed_in": "r²SCAN", "starting_structure": "a calculated one from the Materials Project"}, "values": {"mean_linear_thermal_expansion_at_300_K_by_a_learned_potential_in_10⁻⁶/K": 7.1, "mean_linear_thermal_expansion_from_300_to_1000_K_by_a_learned_potential_in_10⁻⁶/K": 7.5, "mean_Grüneisen_parameter_at_300_K_by_a_learned_potential": 1.53, "thermal_pressure_coefficient_at_300_K_by_a_learned_potential_in_MPa/K": 3.29, "Reuss_bulk_modulus_at_300_K_by_a_learned_potential_in_GPa": "151.2 (and 157.8 at 0 K without vibrations)", "heat_capacity_at_constant_pressure_at_300_K_by_a_learned_potential_in_J/(K·mol_of_atoms)": 23.2, "thermal_expansion_along_a_at_300_K_by_a_learned_potential_in_10⁻⁶/K": 7.1, "thermal_expansion_along_b_at_300_K_by_a_learned_potential_in_10⁻⁶/K": 7.1, "thermal_expansion_along_c_at_300_K_by_a_learned_potential_in_10⁻⁶/K": 7.1}, "notes_on_the_results": {"notes": ["At 300 K the mean linear coefficient is 7.1 × 10⁻⁶/K. The mean coefficient is 4.0 at 100 K, 6.4 at 200 K, 7.4 at 400 K, 7.5 at 500 K, 7.6 at 700 K, 7.7 at 1000 K and 7.7 at 1300 K, and averages 7.5 from 300 to 1000 K. The modes and the stiffness are kept as at 0 K, so a real crystal's coefficient usually rises further when hot.", "At 300 K the coefficient is the mean Grüneisen parameter, 1.53, times the heat capacity, 2.15 J/(K cm³), over three times the bulk modulus, 154.8 GPa by Reuss's bound, all at the volume that zero-point motion gives at 0 K. The first two multiply to the thermal pressure coefficient, by which the pressure rises at fixed volume: 3.29 MPa/K.", "The lowest third of the modes, at 117 cm⁻¹ on average and with 62% of their kinetic energy on Sb, have a Grüneisen parameter of 1.30, and add 2.1 × 10⁻⁶/K to the mean coefficient. For the middle third (205 cm⁻¹, 61% on Nb) those are 1.57 and 2.4, and for the highest (273 cm⁻¹, 75% on Fe) 1.75 and 2.5.", "Zero-point motion changes the static crystal's volume by +0.34%, and warming to 300 K by a further +0.41%. That takes the bulk modulus from the static crystal's 157.8 GPa to 151.2. The heat capacity at 300 K is 23.0 J/(K·mol of atoms) at constant volume, and 23.2 at constant pressure."]}, "run_times": {"this_calculation": ["The learned potential PET-OMat, relaxation (3 atoms): 10 s on 4 vCPUs (AMD EPYC).", "The learned potential PET-OMat, relaxation, and quasi-harmonic phonons in supercells (3-atom unit cell): 41 s on 4 vCPUs (AMD EPYC).", "Together these used 3.4 vCPU-minutes."]}}